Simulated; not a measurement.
{"formula": "NaCu(CO3)2", "space_group": "R-3", "property": "magnetic ordering temperature, exchange couplings and magnons", "method": {"name": "r²SCAN fit to collinear orders' energies, with a classical Monte Carlo", "program": "The DFT code and UppASD 6.0.2", "known_error": "Our tests had too few crystals with such spins to give its error."}, "notes": ["These values belong to the calculated collinear order, which may well not be the real one, and another order would have others.", "The couplings are from the energies of collinear orders, with the relaxed crystal held. 20 runs were made, in cells of up to 40 atoms. The k-meshes have 24 to 50 points.", "This fit gave KCuF₃ five times its measured temperature, so with spins on Cu its temperatures may be far too high.", "The Curie–Weiss temperature is much rougher than an ordering temperature, and can have the wrong sign where couplings compete.", "A coupling's neighbours are the number of such pairs that an atom of its first site has, on average.", "With the same couplings, quantum spins S would have mean-field and Curie–Weiss temperatures (S + 1)/S times as large as these classical ones.", "The remaining notes are on the crystal's structure and ground state.", "r²SCAN can choose the wrong magnetic order, or give one to a crystal that really has none."], "caution": "Some of these results are doubtful; see the notes after them.", "structure": {"cell": {"a": 4.672, "c": 16.036}, "sites": [["Na", "3a", 0, 0, 0], ["Cu", "3b", 0, 0, 0.5], ["C", "6c", 0, 0, 0.2365], ["O", "18f", 0.0276, 0.2871, 0.2385]], "relaxed_in": "r²SCAN", "starting_structure": "a calculated one from the Alexandria database"}, "values": {"curie_temperature_K": 98, "mean_field_temperature_K": 190, "curie_weiss_temperature_K": 190, "model_keeps_the_order": true, "magnon_bandwidth_meV": 73, "spin_wave_stiffness_meV_Å2": 52, "exchange_stiffness_pJ_per_m": 0.41, "mean_spins_with_what_they_induce_μB": {"Cu": 2.0}, "chief_couplings": [{"pair": "Cu–Cu", "distance_Å": 4.67, "neighbours": 6, "J_meV": 8.2}, {"pair": "Cu–Cu", "distance_Å": 5.99, "neighbours": 6, "J_meV": 0.02}, {"pair": "Cu–Cu", "distance_Å": 7.59, "neighbours": 6, "J_meV": 0.01}, {"pair": "Cu–Cu", "distance_Å": 8.09, "neighbours": 6, "J_meV": 0.11}, {"pair": "Cu–Cu", "distance_Å": 9.34, "neighbours": 6, "J_meV": -0.12}]}, "ground_state": {"method": "r²SCAN", "program": "dft", "energy_above_hull_meV_per_atom": 0, "magnetic_order": "ferromagnetic", "kind_of_order_is_decided_in_this_method": false}, "notes_on_the_results": {"notes": ["They are fitted to E = −Σ J e·e over pairs of unit vectors, so a positive J favours parallel spins. There are 7 couplings, out to 9.3 Å, which take in those of longer bonds. Of the couplings, 2 are too small to tell from none, and taken as none. The fit misses the energies by 0.01 meV per spin, where those energies span 33 meV per spin.", "All of one atom's couplings add up to: Cu +49.2 meV.", "In the model this order is stable against every small turn, so no spiral, canting or other order lies lower.", "In one direction its order has next to no stiffness, since its layers or chains are hardly coupled or since couplings cancel, and a lone layer or chain of such spins never quite orders. So the Monte Carlo's figure is only an estimate: the temperature at which the order spreads across the finite sample that was simulated, or across one of its layers. Whether and where the real crystal orders would depend on its anisotropy and on quantum fluctuations, which are left out.", "The magnons are from linear spin-wave theory without anisotropy. Their stiffness is the geometric mean of three principal values that run from 2.0 to 260 meV Å².", "The remaining notes are on the crystal's structure and ground state.", "The magnetic order is undecided, since the lowest states are too close to rank with confidence.", "Without a U, the gap in r²SCAN of a compound with moments on an open d shell can be several times too narrow."]}, "run_times": {"this_property": ["r²SCAN single point, 2 runs (20 atoms, 50 k-points, spin-polarised): 18 to 20 s each on 4 vCPUs (Intel Xeon).", "r²SCAN single point, 18 runs (spin-polarised): from 6 s (20 atoms, 48 k-points) to 28 s (40 atoms, 24 k-points) on 16 vCPUs (Intel Xeon), summing to 5.1 min.", "UppASD, classical Heisenberg Monte Carlo temperature scan with the model's ground state and spin waves (1 spin and 15 couplings per cell, supercells of some thousands of spins): 22 s on 16 vCPUs (AMD EPYC).", "Together these used 90 vCPU-minutes."]}}